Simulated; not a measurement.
{"series": "Oxygen vacancies in amorphous InGaZnO₄ (cooled at 3 K/ps)", "what_changes": "the site, named by the metals about the O that was taken out", "about": "These values are gathered from the members' own records, and the series may have further members that aren't given here. A pair of members is compared in the methods that have both. The methods disagree on it if two put it in opposite orders, each by more than any stated margin, and it's otherwise too close to tell if one is within that margin. Signs are counted likewise. A percentage is null where the mean size is within the margin. Agreement between methods doesn't show that they're right.", "quantities": [{"quantity": "the level (+2/0) from the conduction edge, in eV", "methods_and_checks": ["Plane-wave PAW DFT, in periodic amorphous cells of about 72 metal atoms that a learned potential quenched and r²SCAN relaxed. r²SCAN found the structures, and the hybrids are single points there. DD-PBE0 has 1/ε∞ of exact exchange, and HISS is a double range-separated hybrid. \"HSE06, relaxed\" is no single point, but has each structure converged again in HSE06. At each charge DFT relaxed starting structures about the site, and for a full shell that stayed there a learned potential proposed more. The lowest form at the site was taken, which needn't be the lowest in the cell. Where hops were searched, it then settled, step by step, into any lower minimum that it reaches with its electrons kept, either over less than 0.2 eV or, if that minimum is no hop away, by a way no higher than its lowest hop. Values are for the settled form unless they say otherwise. A vacancy lies at that O site of the perfect film which is left over when all O are matched to those by the least movement, so it can move while trapped electrons stay on some of the same metals. An ionised one often settles at another site, and its main level then includes that move. Annealing, which wasn't done, would let an ionised one find lower sites and the glass close up further about it, and so raise its levels. A formation energy has the Fermi level at the conduction edge, counts O from ½O₂ and H from ½H₂ at rest, and has Kumagai and Oba's correction for a charge's images. A level (q/q′) is the Fermi level at which those charges tie. Levels are counted from the same method's conduction edge in the perfect cell, with its atoms at rest, so a negative one is in the gap and a positive one in the band. A site that has no such form, as one that traps nothing, has no value. From each method's conduction edge, 29 levels lay on average 0.57 eV higher in r²SCAN than in the RPA with G₀W₀'s edge, and 0.40 higher in HSE06 (19 and 14% of G₀W₀'s gap). DD-PBE0's and HISS's differed from the RPA's by 2 and 5% of it (root mean squares), though their gaps are 17% wider. In a larger sample r²SCAN's offset from the RPA was about 60% greater in Ga₂O₃ than in In-rich films, and HSE06's 35% (from seven and eight levels), so both probably understate a fall in levels with Ga. Shallow forms may ionise in a larger cell, and are commonest in films with little Ga. We found no measured thermodynamic level or formation energy of this defect in an amorphous film, so those and their trends with composition are unchecked. In crystalline ZnO, each method makes the vacancy deep, with no stable +1 charge, as is observed. Its filled level's depth there was 32% (1.0 eV) less than its absorption peak's energy in HSE06, which misses our bar of 0.8 eV, and 9 to 11% less in DD-PBE0 and HISS. With no bar set, 53 neutral vacancies' filled levels in amorphous InGaZnO₄ were compared with the mean optical depths of states in two sorts of transistor, which were put down to vacancies only by comparison with DFT. On average HSE06's were 17 and 31% too shallow, DD-PBE0's 36 and 13% too deep, and HISS's within 15%. HSE06's gap of amorphous InGaZnO₄ is 21% under measured ones, and DD-PBE0's and HISS's are 8 to 9% over."], "members": [{"member": "cell 1, site 100 (Ga3)", "r²SCAN": 0.96, "HSE06": 0.79, "DD-PBE0": 0.4, "HSE06, relaxed": 0.75}, {"member": "cell 1, site 114 (InGaZn2)", "r²SCAN": 0.17, "HSE06": 0.06, "DD-PBE0": -0.31, "HSE06, relaxed": 0.03}, {"member": "cell 1, site 120 (InGaZn2)", "r²SCAN": 0.03, "HSE06": -0.08, "HISS": -0.31}, {"member": "cell 1, site 140 (GaZn2)", "HISS": -0.2, "HSE06, relaxed": 0.08}, {"member": "cell 2, site 106 (GaZn2)", "note": "Its defect led to a lower form of the cell.", "r²SCAN": 1.09, "HSE06": 0.9, "DD-PBE0": 0.51, "HISS": 0.6, "HSE06, relaxed": 0.86}, {"member": "cell 2, site 154 (InGa2)", "r²SCAN": 0.4, "HSE06": 0.2, "DD-PBE0": -0.2, "HISS": -0.13, "HSE06, relaxed": 0.17}, {"member": "cell 2, site 90 (Ga2Zn)", "note": "Its defect led to a lower form of the cell.", "r²SCAN": 0.56, "DD-PBE0": 0.05, "HISS": 0.2, "HSE06, relaxed": 0.4}, {"member": "cell 2, site 92 (In2Zn)", "r²SCAN": -0.21, "DD-PBE0": -0.83, "HISS": -0.73, "HSE06, relaxed": -0.47}, {"member": "cell 3, site 111 (InGaZn2)", "r²SCAN": 0.25, "HSE06": 0.09, "HISS": -0.16, "HSE06, relaxed": 0.07}, {"member": "cell 3, site 115 (InGa2)", "r²SCAN": 0.85, "HSE06": 0.66, "DD-PBE0": 0.27, "HISS": 0.4, "HSE06, relaxed": 0.63}, {"member": "cell 3, site 72 (InGaZn2)", "r²SCAN": 0.35, "HSE06": 0.19, "DD-PBE0": -0.19, "HISS": -0.1, "HSE06, relaxed": 0.16}, {"member": "cell 3, site 85 (Ga2Zn2)", "r²SCAN": 0.89, "HSE06": 0.7, "DD-PBE0": 0.3, "HISS": 0.34, "HSE06, relaxed": 0.69}, {"member": "cell 4, site 108 (GaZn3)", "r²SCAN": 0.42, "HSE06": 0.26, "DD-PBE0": -0.13, "HISS": -0.08, "HSE06, relaxed": 0.23}, {"member": "cell 4, site 151 (Ga2Zn)", "r²SCAN": 1.21, "HSE06": 1.04, "DD-PBE0": 0.66, "HISS": 0.76, "HSE06, relaxed": 1.02}, {"member": "cell 4, site 88 (In2Ga)", "r²SCAN": 0.67, "DD-PBE0": 0.16, "HSE06, relaxed": 0.52}, {"member": "cell 4, site 98 (InGaZn)", "r²SCAN": 0.13, "HSE06": -0.04, "DD-PBE0": -0.42, "HISS": -0.32, "HSE06, relaxed": -0.07}, {"member": "cell 5, site 112 (In2GaZn)", "r²SCAN": 1.05, "HSE06": 0.94, "DD-PBE0": 0.57, "HISS": 0.76, "HSE06, relaxed": 0.87}, {"member": "cell 5, site 127 (In2Zn)", "r²SCAN": 0.16, "HSE06": -0.03, "DD-PBE0": -0.41, "HISS": -0.27, "HSE06, relaxed": -0.06}, {"member": "cell 5, site 73 (In2GaZn)", "note": "It traps nothing in r²SCAN."}, {"member": "cell 5, site 91 (InGaZn)", "note": "Its trapped form is shallow in r²SCAN.", "r²SCAN": 0.13, "HSE06": -0.09, "DD-PBE0": -0.48, "HISS": -0.41, "HSE06, relaxed": -0.12}, {"member": "cell 6, site 120 (In2Ga)", "HSE06": 0.3, "DD-PBE0": -0.07, "HSE06, relaxed": 0.27}, {"member": "cell 6, site 148 (InGaZn)", "r²SCAN": -0.57, "HSE06": -0.83, "DD-PBE0": -1.22, "HISS": -1.17, "HSE06, relaxed": -0.85}, {"member": "cell 6, site 88 (In2Zn2)", "r²SCAN": 0.64, "HSE06": 0.47, "DD-PBE0": 0.09, "HISS": 0.24}, {"member": "cell 6, site 91 (InGaZn)", "r²SCAN": 0.47, "HSE06": 0.3, "DD-PBE0": -0.08, "HSE06, relaxed": 0.27}, {"member": "cell 7, site 105 (In2Ga)", "r²SCAN": 0.34, "HSE06": 0.12, "DD-PBE0": -0.27, "HISS": -0.22, "HSE06, relaxed": 0.09}, {"member": "cell 7, site 114 (In3Zn)", "note": "Its trapped form is shallow in r²SCAN.", "r²SCAN": 0.54, "HSE06": 0.3, "DD-PBE0": -0.09, "HISS": -0.03, "HSE06, relaxed": 0.25}, {"member": "cell 7, site 75 (In3)", "r²SCAN": -0.16, "HSE06": -0.41, "DD-PBE0": -0.81, "HISS": -0.76}, {"member": "cell 7, site 81 (InGaZn2)", "r²SCAN": 0.26, "HSE06": 0.04, "DD-PBE0": -0.37, "HISS": -0.32, "HSE06, relaxed": 0.03}, {"member": "cell 8, site 120 (InGaZn2)", "r²SCAN": 0.04, "HSE06": -0.17, "DD-PBE0": -0.57, "HISS": -0.52, "HSE06, relaxed": -0.2}, {"member": "cell 8, site 156 (In3Zn)", "r²SCAN": 0.33, "HSE06": 0.19, "DD-PBE0": -0.19, "HISS": -0.01, "HSE06, relaxed": 0.16}, {"member": "cell 8, site 166 (In3)", "r²SCAN": 0.05, "HSE06": -0.23, "DD-PBE0": -0.64, "HISS": -0.64, "HSE06, relaxed": -0.25}, {"member": "cell 8, site 93 (In2GaZn)", "DD-PBE0": -0.09, "HISS": 0.02, "HSE06, relaxed": 0.26}]}, {"quantity": "the level (+2/0) from the conduction edge once each charge has made the most downhill of its lowest few hops, if any, in eV", "methods_and_checks": ["Plane-wave PAW DFT, in periodic amorphous cells of about 72 metal atoms that a learned potential quenched and r²SCAN relaxed. r²SCAN found the structures, and the hybrids are single points there. DD-PBE0 has 1/ε∞ of exact exchange, and HISS is a double range-separated hybrid. \"HSE06, relaxed\" is no single point, but has each structure converged again in HSE06. At each charge DFT relaxed starting structures about the site, and for a full shell that stayed there a learned potential proposed more. The lowest form at the site was taken, which needn't be the lowest in the cell. Where hops were searched, it then settled, step by step, into any lower minimum that it reaches with its electrons kept, either over less than 0.2 eV or, if that minimum is no hop away, by a way no higher than its lowest hop. Values are for the settled form unless they say otherwise. A vacancy lies at that O site of the perfect film which is left over when all O are matched to those by the least movement, so it can move while trapped electrons stay on some of the same metals. An ionised one often settles at another site, and its main level then includes that move. Annealing, which wasn't done, would let an ionised one find lower sites and the glass close up further about it, and so raise its levels. A formation energy has the Fermi level at the conduction edge, counts O from ½O₂ and H from ½H₂ at rest, and has Kumagai and Oba's correction for a charge's images. A level (q/q′) is the Fermi level at which those charges tie. Levels are counted from the same method's conduction edge in the perfect cell, with its atoms at rest, so a negative one is in the gap and a positive one in the band. A site that has no such form, as one that traps nothing, has no value. From each method's conduction edge, 29 levels lay on average 0.57 eV higher in r²SCAN than in the RPA with G₀W₀'s edge, and 0.40 higher in HSE06 (19 and 14% of G₀W₀'s gap). DD-PBE0's and HISS's differed from the RPA's by 2 and 5% of it (root mean squares), though their gaps are 17% wider. In a larger sample r²SCAN's offset from the RPA was about 60% greater in Ga₂O₃ than in In-rich films, and HSE06's 35% (from seven and eight levels), so both probably understate a fall in levels with Ga. Shallow forms may ionise in a larger cell, and are commonest in films with little Ga. We found no measured thermodynamic level or formation energy of this defect in an amorphous film, so those and their trends with composition are unchecked. In crystalline ZnO, each method makes the vacancy deep, with no stable +1 charge, as is observed. Its filled level's depth there was 32% (1.0 eV) less than its absorption peak's energy in HSE06, which misses our bar of 0.8 eV, and 9 to 11% less in DD-PBE0 and HISS. With no bar set, 53 neutral vacancies' filled levels in amorphous InGaZnO₄ were compared with the mean optical depths of states in two sorts of transistor, which were put down to vacancies only by comparison with DFT. On average HSE06's were 17 and 31% too shallow, DD-PBE0's 36 and 13% too deep, and HISS's within 15%. HSE06's gap of amorphous InGaZnO₄ is 21% under measured ones, and DD-PBE0's and HISS's are 8 to 9% over."], "members": [{"member": "cell 1, site 100 (Ga3)", "r²SCAN": 0.96, "HSE06": 0.79, "DD-PBE0": 0.4, "HSE06, relaxed": 0.75}, {"member": "cell 1, site 114 (InGaZn2)", "r²SCAN": 0.3, "DD-PBE0": -0.23, "HISS": -0.07, "HSE06, relaxed": 0.13}, {"member": "cell 1, site 120 (InGaZn2)", "r²SCAN": 0.0, "HSE06": -0.12, "DD-PBE0": -0.5, "HISS": -0.33, "HSE06, relaxed": -0.16}, {"member": "cell 1, site 140 (GaZn2)", "HISS": -0.2, "HSE06, relaxed": 0.08}, {"member": "cell 2, site 106 (GaZn2)", "note": "Its defect led to a lower form of the cell.", "r²SCAN": 1.09, "HSE06": 0.9, "DD-PBE0": 0.51, "HISS": 0.6, "HSE06, relaxed": 0.86}, {"member": "cell 2, site 154 (InGa2)", "r²SCAN": 0.6, "HSE06": 0.47, "DD-PBE0": 0.1, "HISS": 0.3, "HSE06, relaxed": 0.47}, {"member": "cell 2, site 90 (Ga2Zn)", "note": "Its defect led to a lower form of the cell.", "r²SCAN": 0.56, "DD-PBE0": 0.05, "HISS": 0.2, "HSE06, relaxed": 0.4}, {"member": "cell 2, site 92 (In2Zn)", "r²SCAN": 0.04, "HSE06": -0.16, "DD-PBE0": -0.55, "HISS": -0.42, "HSE06, relaxed": -0.2}, {"member": "cell 3, site 111 (InGaZn2)", "r²SCAN": 0.55, "HSE06": 0.37, "DD-PBE0": -0.01, "HISS": 0.06, "HSE06, relaxed": 0.32}, {"member": "cell 3, site 115 (InGa2)", "r²SCAN": 0.74, "HSE06": 0.58, "DD-PBE0": 0.2, "HISS": 0.34}, {"member": "cell 3, site 72 (InGaZn2)", "r²SCAN": 0.78, "HSE06": 0.57, "DD-PBE0": 0.17, "HISS": 0.21, "HSE06, relaxed": 0.54}, {"member": "cell 3, site 85 (Ga2Zn2)", "r²SCAN": 0.89, "HSE06": 0.7, "DD-PBE0": 0.3, "HISS": 0.34, "HSE06, relaxed": 0.69}, {"member": "cell 4, site 108 (GaZn3)", "r²SCAN": 0.09, "DD-PBE0": -0.55, "HISS": -0.55, "HSE06, relaxed": -0.17}, {"member": "cell 4, site 151 (Ga2Zn)", "r²SCAN": 1.21, "HSE06": 1.04, "DD-PBE0": 0.66, "HISS": 0.76, "HSE06, relaxed": 1.02}, {"member": "cell 4, site 88 (In2Ga)", "r²SCAN": 0.67, "DD-PBE0": 0.16, "HSE06, relaxed": 0.52}, {"member": "cell 4, site 98 (InGaZn)", "r²SCAN": 0.59, "HSE06": 0.39, "DD-PBE0": -0.01, "HISS": 0.06, "HSE06, relaxed": 0.36}, {"member": "cell 5, site 112 (In2GaZn)", "r²SCAN": 0.77, "HSE06": 0.57, "DD-PBE0": 0.17, "HISS": 0.23}, {"member": "cell 5, site 127 (In2Zn)", "r²SCAN": 0.65, "DD-PBE0": 0.08, "HISS": 0.23}, {"member": "cell 5, site 91 (InGaZn)", "note": "Its trapped form is shallow in r²SCAN.", "r²SCAN": 0.48, "DD-PBE0": -0.09, "HISS": 0.07, "HSE06, relaxed": 0.24}, {"member": "cell 6, site 120 (In2Ga)", "HSE06": 0.3, "DD-PBE0": -0.07, "HSE06, relaxed": 0.27}, {"member": "cell 6, site 148 (InGaZn)", "r²SCAN": 0.19, "HSE06": -0.04, "HISS": -0.37, "HSE06, relaxed": -0.03}, {"member": "cell 6, site 88 (In2Zn2)", "r²SCAN": 0.64, "HSE06": 0.47, "DD-PBE0": 0.09, "HISS": 0.24}, {"member": "cell 6, site 91 (InGaZn)", "r²SCAN": 0.55, "HSE06": 0.36, "DD-PBE0": -0.02, "HISS": 0.12, "HSE06, relaxed": 0.32}, {"member": "cell 7, site 105 (In2Ga)", "r²SCAN": 0.34, "HSE06": 0.12, "DD-PBE0": -0.27, "HISS": -0.22, "HSE06, relaxed": 0.09}, {"member": "cell 7, site 114 (In3Zn)", "note": "Its trapped form is shallow in r²SCAN.", "r²SCAN": 0.79, "HSE06": 0.58, "DD-PBE0": 0.21, "HISS": 0.37}, {"member": "cell 7, site 75 (In3)", "r²SCAN": 0.34, "HSE06": 0.12, "DD-PBE0": -0.27, "HSE06, relaxed": 0.07}, {"member": "cell 7, site 81 (InGaZn2)", "r²SCAN": -0.09, "HSE06": -0.26, "DD-PBE0": -0.65, "HISS": -0.57}, {"member": "cell 8, site 120 (InGaZn2)", "r²SCAN": 0.26, "HSE06": 0.09, "DD-PBE0": -0.3, "HISS": -0.2, "HSE06, relaxed": 0.06}, {"member": "cell 8, site 156 (In3Zn)", "r²SCAN": 0.39, "HSE06": 0.21, "DD-PBE0": -0.16, "HISS": -0.01, "HSE06, relaxed": 0.17}, {"member": "cell 8, site 166 (In3)", "r²SCAN": 0.05, "HSE06": -0.23, "DD-PBE0": -0.64, "HISS": -0.64, "HSE06, relaxed": -0.25}, {"member": "cell 8, site 93 (In2GaZn)", "r²SCAN": 0.27, "HSE06": 0.1, "HISS": -0.18, "HSE06, relaxed": 0.08}]}, {"quantity": "the level (+2/0) from the conduction edge with both charges at the chosen site, before any settling elsewhere, in eV"}, {"quantity": "the formation energy at charge +2, in eV", "methods_and_checks": ["Plane-wave PAW DFT, in periodic amorphous cells of about 72 metal atoms that a learned potential quenched and r²SCAN relaxed. r²SCAN found the structures, and the hybrids are single points there. DD-PBE0 has 1/ε∞ of exact exchange, and HISS is a double range-separated hybrid. \"HSE06, relaxed\" is no single point, but has each structure converged again in HSE06. At each charge DFT relaxed starting structures about the site, and for a full shell that stayed there a learned potential proposed more. The lowest form at the site was taken, which needn't be the lowest in the cell. Where hops were searched, it then settled, step by step, into any lower minimum that it reaches with its electrons kept, either over less than 0.2 eV or, if that minimum is no hop away, by a way no higher than its lowest hop. Values are for the settled form unless they say otherwise. A vacancy lies at that O site of the perfect film which is left over when all O are matched to those by the least movement, so it can move while trapped electrons stay on some of the same metals. An ionised one often settles at another site, and its main level then includes that move. Annealing, which wasn't done, would let an ionised one find lower sites and the glass close up further about it, and so raise its levels. A formation energy has the Fermi level at the conduction edge, counts O from ½O₂ and H from ½H₂ at rest, and has Kumagai and Oba's correction for a charge's images. A level (q/q′) is the Fermi level at which those charges tie. Levels are counted from the same method's conduction edge in the perfect cell, with its atoms at rest, so a negative one is in the gap and a positive one in the band. A site that has no such form, as one that traps nothing, has no value. From each method's conduction edge, 29 levels lay on average 0.57 eV higher in r²SCAN than in the RPA with G₀W₀'s edge, and 0.40 higher in HSE06 (19 and 14% of G₀W₀'s gap). DD-PBE0's and HISS's differed from the RPA's by 2 and 5% of it (root mean squares), though their gaps are 17% wider. In a larger sample r²SCAN's offset from the RPA was about 60% greater in Ga₂O₃ than in In-rich films, and HSE06's 35% (from seven and eight levels), so both probably understate a fall in levels with Ga. Shallow forms may ionise in a larger cell, and are commonest in films with little Ga. We found no measured thermodynamic level or formation energy of this defect in an amorphous film, so those and their trends with composition are unchecked. In crystalline ZnO, each method makes the vacancy deep, with no stable +1 charge, as is observed. Its filled level's depth there was 32% (1.0 eV) less than its absorption peak's energy in HSE06, which misses our bar of 0.8 eV, and 9 to 11% less in DD-PBE0 and HISS. With no bar set, 53 neutral vacancies' filled levels in amorphous InGaZnO₄ were compared with the mean optical depths of states in two sorts of transistor, which were put down to vacancies only by comparison with DFT. On average HSE06's were 17 and 31% too shallow, DD-PBE0's 36 and 13% too deep, and HISS's within 15%. HSE06's gap of amorphous InGaZnO₄ is 21% under measured ones, and DD-PBE0's and HISS's are 8 to 9% over."], "members": [{"member": "cell 1, site 100 (Ga3)", "r²SCAN": 1.87, "HSE06": 2.05, "DD-PBE0": 2.88, "HSE06, relaxed": 2.15}, {"member": "cell 1, site 114 (InGaZn2)", "note": "Its own metals are InGa2Zn.", "r²SCAN": 2.86, "DD-PBE0": 3.83, "HISS": 3.96, "HSE06, relaxed": 3.06}, {"member": "cell 1, site 120 (InGaZn2)", "r²SCAN": 3.96, "HSE06": 4.01, "DD-PBE0": 4.83, "HISS": 4.91, "HSE06, relaxed": 4.09}, {"member": "cell 1, site 140 (GaZn2)", "note": "Its own metals are InGa2.", "r²SCAN": 2.64, "HSE06": 2.77, "DD-PBE0": 3.6, "HISS": 3.74, "HSE06, relaxed": 2.84}, {"member": "cell 2, site 106 (GaZn2)", "note": "Its own metals are In2Zn2. Its defect led to a lower form of the cell."}, {"member": "cell 2, site 154 (InGa2)", "note": "Its own metals are In2GaZn.", "r²SCAN": 3.6, "HSE06": 3.82, "DD-PBE0": 4.66, "HISS": 4.9, "HSE06, relaxed": 3.88}, {"member": "cell 2, site 90 (Ga2Zn)", "note": "Its own metals are InGaZn2. Its defect led to a lower form of the cell.", "r²SCAN": 2.6, "HSE06": 2.75, "DD-PBE0": 3.58, "HISS": 3.69, "HSE06, relaxed": 2.81}, {"member": "cell 2, site 92 (In2Zn)", "r²SCAN": 3.29, "HSE06": 3.62, "DD-PBE0": 4.47, "HISS": 4.76, "HSE06, relaxed": 3.67}, {"member": "cell 3, site 111 (InGaZn2)", "r²SCAN": 3.34, "HSE06": 3.46, "DD-PBE0": 4.27, "HISS": 4.28, "HSE06, relaxed": 3.46}, {"member": "cell 3, site 115 (InGa2)", "note": "Its own metals are GaZn2.", "r²SCAN": 2.26, "HSE06": 2.43, "DD-PBE0": 3.25, "HISS": 3.32, "HSE06, relaxed": 2.48}, {"member": "cell 3, site 72 (InGaZn2)", "r²SCAN": 3.26, "HSE06": 3.46, "DD-PBE0": 4.29, "HISS": 4.5, "HSE06, relaxed": 3.5}, {"member": "cell 3, site 85 (Ga2Zn2)", "r²SCAN": 2.19, "HSE06": 2.4, "DD-PBE0": 3.25, "HISS": 3.48, "HSE06, relaxed": 2.41}, {"member": "cell 4, site 108 (GaZn3)", "note": "Its own metals are In2Ga.", "r²SCAN": 3.26, "HSE06": 3.46, "DD-PBE0": 4.31, "HISS": 4.66, "HSE06, relaxed": 3.5}, {"member": "cell 4, site 151 (Ga2Zn)", "r²SCAN": 1.63, "HSE06": 1.84, "DD-PBE0": 2.68, "HISS": 2.94, "HSE06, relaxed": 1.89}, {"member": "cell 4, site 88 (In2Ga)", "note": "Its own metals are InGa2.", "r²SCAN": 2.44, "HSE06": 2.55, "DD-PBE0": 3.36, "HISS": 3.53, "HSE06, relaxed": 2.57}, {"member": "cell 4, site 98 (InGaZn)", "note": "Its own metals are In3.", "r²SCAN": 3.09, "HSE06": 3.22, "DD-PBE0": 4.04, "HISS": 4.26, "HSE06, relaxed": 3.28}, {"member": "cell 5, site 112 (In2GaZn)", "r²SCAN": 2.05, "HSE06": 2.24, "DD-PBE0": 3.07, "HISS": 3.18, "HSE06, relaxed": 2.32}, {"member": "cell 5, site 127 (In2Zn)", "note": "Its own metals are InGaZn.", "r²SCAN": 3.06, "HSE06": 3.25, "DD-PBE0": 4.08, "HISS": 4.22}, {"member": "cell 5, site 73 (In2GaZn)", "r²SCAN": 2.5, "HSE06": 2.57, "DD-PBE0": 3.37, "HSE06, relaxed": 2.64}, {"member": "cell 5, site 91 (InGaZn)", "r²SCAN": 3.36, "HSE06": 3.59, "DD-PBE0": 4.42, "HISS": 4.54, "HSE06, relaxed": 3.66}, {"member": "cell 6, site 120 (In2Ga)", "r²SCAN": 2.36, "HSE06": 2.37, "DD-PBE0": 3.14, "HISS": 3.01, "HSE06, relaxed": 2.43}, {"member": "cell 6, site 148 (InGaZn)", "r²SCAN": 5.02, "HSE06": 5.4, "DD-PBE0": 6.25, "HISS": 6.54, "HSE06, relaxed": 5.45}, {"member": "cell 6, site 88 (In2Zn2)", "note": "Its own metals are In2Ga.", "r²SCAN": 1.96, "HSE06": 2.11, "DD-PBE0": 2.93, "HSE06, relaxed": 2.17}, {"member": "cell 6, site 91 (InGaZn)", "note": "Its own metals are In2GaZn.", "r²SCAN": 2.71, "HSE06": 2.84, "DD-PBE0": 3.65, "HISS": 3.65, "HSE06, relaxed": 2.89}, {"member": "cell 7, site 105 (In2Ga)", "note": "Its own metals are GaZn2.", "r²SCAN": 2.67, "HSE06": 2.86, "DD-PBE0": 3.7, "HISS": 3.92, "HSE06, relaxed": 2.92}, {"member": "cell 7, site 114 (In3Zn)", "r²SCAN": 3.08, "HSE06": 3.32, "DD-PBE0": 4.18, "HISS": 4.46, "HSE06, relaxed": 3.39}, {"member": "cell 7, site 75 (In3)", "r²SCAN": 3.92, "HSE06": 4.17, "DD-PBE0": 5.04, "HISS": 5.35, "HSE06, relaxed": 4.23}, {"member": "cell 7, site 81 (InGaZn2)", "r²SCAN": 3.57, "HSE06": 3.81, "DD-PBE0": 4.66, "HISS": 4.9, "HSE06, relaxed": 3.84}, {"member": "cell 8, site 120 (InGaZn2)", "r²SCAN": 3.29, "HSE06": 3.54, "DD-PBE0": 4.4, "HISS": 4.7, "HSE06, relaxed": 3.6}, {"member": "cell 8, site 156 (In3Zn)", "note": "Its own metals are In2Ga2.", "r²SCAN": 2.86, "HSE06": 2.98, "DD-PBE0": 3.81, "HISS": 3.94}, {"member": "cell 8, site 166 (In3)", "r²SCAN": 2.78, "DD-PBE0": 3.88, "HISS": 4.15, "HSE06, relaxed": 3.09}, {"member": "cell 8, site 93 (In2GaZn)", "note": "Its own metals are InGa.", "r²SCAN": 2.91, "DD-PBE0": 3.87, "HISS": 4.0, "HSE06, relaxed": 3.09}]}, {"quantity": "the formation energy at charge 0, in eV", "methods_and_checks": ["Plane-wave PAW DFT, in periodic amorphous cells of about 72 metal atoms that a learned potential quenched and r²SCAN relaxed. r²SCAN found the structures, and the hybrids are single points there. DD-PBE0 has 1/ε∞ of exact exchange, and HISS is a double range-separated hybrid. \"HSE06, relaxed\" is no single point, but has each structure converged again in HSE06. At each charge DFT relaxed starting structures about the site, and for a full shell that stayed there a learned potential proposed more. The lowest form at the site was taken, which needn't be the lowest in the cell. Where hops were searched, it then settled, step by step, into any lower minimum that it reaches with its electrons kept, either over less than 0.2 eV or, if that minimum is no hop away, by a way no higher than its lowest hop. Values are for the settled form unless they say otherwise. A vacancy lies at that O site of the perfect film which is left over when all O are matched to those by the least movement, so it can move while trapped electrons stay on some of the same metals. An ionised one often settles at another site, and its main level then includes that move. Annealing, which wasn't done, would let an ionised one find lower sites and the glass close up further about it, and so raise its levels. A formation energy has the Fermi level at the conduction edge, counts O from ½O₂ and H from ½H₂ at rest, and has Kumagai and Oba's correction for a charge's images. A level (q/q′) is the Fermi level at which those charges tie. Levels are counted from the same method's conduction edge in the perfect cell, with its atoms at rest, so a negative one is in the gap and a positive one in the band. A site that has no such form, as one that traps nothing, has no value. From each method's conduction edge, 29 levels lay on average 0.57 eV higher in r²SCAN than in the RPA with G₀W₀'s edge, and 0.40 higher in HSE06 (19 and 14% of G₀W₀'s gap). DD-PBE0's and HISS's differed from the RPA's by 2 and 5% of it (root mean squares), though their gaps are 17% wider. In a larger sample r²SCAN's offset from the RPA was about 60% greater in Ga₂O₃ than in In-rich films, and HSE06's 35% (from seven and eight levels), so both probably understate a fall in levels with Ga. Shallow forms may ionise in a larger cell, and are commonest in films with little Ga. We found no measured thermodynamic level or formation energy of this defect in an amorphous film, so those and their trends with composition are unchecked. In crystalline ZnO, each method makes the vacancy deep, with no stable +1 charge, as is observed. Its filled level's depth there was 32% (1.0 eV) less than its absorption peak's energy in HSE06, which misses our bar of 0.8 eV, and 9 to 11% less in DD-PBE0 and HISS. With no bar set, 53 neutral vacancies' filled levels in amorphous InGaZnO₄ were compared with the mean optical depths of states in two sorts of transistor, which were put down to vacancies only by comparison with DFT. On average HSE06's were 17 and 31% too shallow, DD-PBE0's 36 and 13% too deep, and HISS's within 15%. HSE06's gap of amorphous InGaZnO₄ is 21% under measured ones, and DD-PBE0's and HISS's are 8 to 9% over."], "members": [{"member": "cell 1, site 100 (Ga3)", "r²SCAN": 3.78, "HSE06": 3.64, "DD-PBE0": 3.68, "HISS": 3.95, "HSE06, relaxed": 3.64}, {"member": "cell 1, site 114 (InGaZn2)", "r²SCAN": 3.21, "HSE06": 3.12, "DD-PBE0": 3.2, "HISS": 3.74, "HSE06, relaxed": 3.12}, {"member": "cell 1, site 120 (InGaZn2)", "r²SCAN": 4.03, "HSE06": 3.86, "DD-PBE0": 3.92, "HISS": 4.3, "HSE06, relaxed": 3.86}, {"member": "cell 1, site 140 (GaZn2)", "HSE06, relaxed": 3.0}, {"member": "cell 2, site 106 (GaZn2)", "note": "Its defect led to a lower form of the cell.", "r²SCAN": 3.98, "HSE06": 3.81, "DD-PBE0": 3.87, "HISS": 4.25, "HSE06, relaxed": 3.81}, {"member": "cell 2, site 154 (InGa2)", "r²SCAN": 4.4, "HSE06": 4.22, "DD-PBE0": 4.27, "HISS": 4.63, "HSE06, relaxed": 4.22}, {"member": "cell 2, site 90 (Ga2Zn)", "note": "Its defect led to a lower form of the cell.", "r²SCAN": 3.71, "HSE06": 3.61, "DD-PBE0": 3.67, "HISS": 4.09, "HSE06, relaxed": 3.6}, {"member": "cell 2, site 92 (In2Zn)", "r²SCAN": 2.86, "HSE06": 2.74, "DD-PBE0": 2.82, "HISS": 3.3, "HSE06, relaxed": 2.74}, {"member": "cell 3, site 111 (InGaZn2)", "r²SCAN": 3.85, "HSE06": 3.64, "DD-PBE0": 3.69, "HISS": 3.95, "HSE06, relaxed": 3.6}, {"member": "cell 3, site 115 (InGa2)", "r²SCAN": 3.97, "HSE06": 3.75, "DD-PBE0": 3.8, "HISS": 4.13, "HSE06, relaxed": 3.74}, {"member": "cell 3, site 72 (InGaZn2)", "r²SCAN": 3.96, "HSE06": 3.84, "DD-PBE0": 3.91, "HISS": 4.29, "HSE06, relaxed": 3.82}, {"member": "cell 3, site 85 (Ga2Zn2)", "r²SCAN": 3.97, "HSE06": 3.8, "DD-PBE0": 3.84, "HISS": 4.16, "HSE06, relaxed": 3.79}, {"member": "cell 4, site 108 (GaZn3)", "r²SCAN": 4.1, "HSE06": 3.97, "DD-PBE0": 4.05, "HISS": 4.5, "HSE06, relaxed": 3.96}, {"member": "cell 4, site 151 (Ga2Zn)", "r²SCAN": 4.06, "HSE06": 3.93, "DD-PBE0": 4.0, "HISS": 4.46, "HSE06, relaxed": 3.93}, {"member": "cell 4, site 88 (In2Ga)", "r²SCAN": 3.78, "HSE06": 3.61, "DD-PBE0": 3.68, "HISS": 4.09, "HSE06, relaxed": 3.61}, {"member": "cell 4, site 98 (InGaZn)", "r²SCAN": 3.35, "HSE06": 3.14, "DD-PBE0": 3.2, "HISS": 3.63, "HSE06, relaxed": 3.13}, {"member": "cell 5, site 112 (In2GaZn)", "r²SCAN": 4.15, "HSE06": 4.11, "DD-PBE0": 4.2, "HISS": 4.71, "HSE06, relaxed": 4.07}, {"member": "cell 5, site 127 (In2Zn)", "r²SCAN": 3.39, "HSE06": 3.2, "DD-PBE0": 3.26, "HISS": 3.68, "HSE06, relaxed": 3.2}, {"member": "cell 5, site 91 (InGaZn)", "note": "Its trapped form is shallow in r²SCAN.", "r²SCAN": 3.63, "HSE06": 3.41, "DD-PBE0": 3.46, "HISS": 3.71, "HSE06, relaxed": 3.41}, {"member": "cell 6, site 120 (In2Ga)", "r²SCAN": 3.26, "HSE06": 2.96, "DD-PBE0": 3.0, "HISS": 3.28, "HSE06, relaxed": 2.97}, {"member": "cell 6, site 148 (InGaZn)", "r²SCAN": 3.88, "HSE06": 3.75, "DD-PBE0": 3.81, "HISS": 4.2, "HSE06, relaxed": 3.74}, {"member": "cell 6, site 88 (In2Zn2)", "r²SCAN": 3.24, "HSE06": 3.06, "DD-PBE0": 3.11, "HISS": 3.46}, {"member": "cell 6, site 91 (InGaZn)", "r²SCAN": 3.65, "HSE06": 3.44, "DD-PBE0": 3.5, "HISS": 3.88, "HSE06, relaxed": 3.42}, {"member": "cell 7, site 105 (In2Ga)", "r²SCAN": 3.35, "HSE06": 3.11, "DD-PBE0": 3.15, "HISS": 3.47, "HSE06, relaxed": 3.1}, {"member": "cell 7, site 114 (In3Zn)", "note": "Its trapped form is shallow in r²SCAN.", "r²SCAN": 4.15, "HSE06": 3.91, "DD-PBE0": 4.0, "HISS": 4.39, "HSE06, relaxed": 3.89}, {"member": "cell 7, site 75 (In3)", "r²SCAN": 3.6, "HSE06": 3.36, "DD-PBE0": 3.43, "HISS": 3.83, "HSE06, relaxed": 3.35}, {"member": "cell 7, site 81 (InGaZn2)", "r²SCAN": 4.1, "HSE06": 3.89, "DD-PBE0": 3.93, "HISS": 4.25, "HSE06, relaxed": 3.9}, {"member": "cell 8, site 120 (InGaZn2)", "r²SCAN": 3.36, "HSE06": 3.2, "DD-PBE0": 3.27, "HISS": 3.66, "HSE06, relaxed": 3.2}, {"member": "cell 8, site 156 (In3Zn)", "r²SCAN": 3.53, "HSE06": 3.35, "DD-PBE0": 3.44, "HISS": 3.92, "HSE06, relaxed": 3.35}, {"member": "cell 8, site 166 (In3)", "r²SCAN": 2.88, "HSE06": 2.57, "DD-PBE0": 2.61, "HISS": 2.88, "HSE06, relaxed": 2.58}, {"member": "cell 8, site 93 (In2GaZn)", "r²SCAN": 3.83, "HSE06": 3.62, "DD-PBE0": 3.68, "HISS": 4.05, "HSE06, relaxed": 3.62}]}, {"quantity": "the barrier of the lowest hop found at charge +2 (the vacancy moves), in eV"}, {"quantity": "the barrier of the lowest hop found at charge 0 (the vacancy moves), in eV"}]}